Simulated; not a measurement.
{"series": "Loss of OH from MMe3(OH) as a radical, in the gas", "what_changes": "the central atom, M", "about": "These values are gathered from the members' own records, and the series may have further members that aren't given here. A pair of members is compared in the methods that have both. The methods disagree on it if two put it in opposite orders, each by more than any stated margin, and it's otherwise too close to tell if one is within that margin. Signs are counted likewise. A percentage is null where the mean size is within the margin. Agreement between methods doesn't show that they're right.", "quantities": [{"quantity": "the reaction's enthalpy at 298 K, in kJ/mol", "methods_and_checks": ["Single points, in Gaussian bases, on PBE0-D3(BJ) structures, with shared vibrational and spin–orbit terms. CCSD(T) is in a triple-zeta basis, with MP2's correction to quadruple zeta. A member may never have been made. The check that follows covers only the members that are marked as within it. On 36 measured main-group bond enthalpies (nearly all to H, halogens or alkyls, and none of them to Ga or In), ωB97M-V is off by a mean of 10 kJ/mol (3.1%), and passes the marks that were set beforehand."], "members": [{"member": "SiMe3(OH)", "ωB97M-V": 550.5, "PBE0-D3(BJ)": 521.0, "r²SCAN-D4": 522.1, "ωB97M(2)": 549.1, "CCSD(T)": 545.2}, {"member": "GeMe3(OH)", "ωB97M-V": 443.1, "PBE0-D3(BJ)": 430.4, "r²SCAN-D4": 429.7, "ωB97M(2)": 451.8, "CCSD(T)": 448.9}, {"member": "SnMe3(OH)", "ωB97M-V": 398.6, "PBE0-D3(BJ)": 385.3, "r²SCAN-D4": 385.0, "ωB97M(2)": 405.3, "CCSD(T)": 402.1}], "agreement": {"margin": 4.0, "all methods": {"on_each_member's_sign": {"agree": 3, "disagree": 0}, "on_each_pair's_order": {"agree": 3, "disagree": 0}}, "PBE0-D3(BJ) against ωB97M-V": {"on_each_member's_sign": {"agree": 3, "disagree": 0}, "on_each_pair's_order": {"agree": 3, "disagree": 0}, "mean_difference": -18.5, "mean_absolute_difference_as_percent_of_the_mean_size": 4.0, "mean_absolute_difference_in_changes_between_members_as_percent_of_their_mean_size": 11.1}, "r²SCAN-D4 against ωB97M-V": {"on_each_member's_sign": {"agree": 3, "disagree": 0}, "on_each_pair's_order": {"agree": 3, "disagree": 0}, "mean_difference": -18.5, "mean_absolute_difference_as_percent_of_the_mean_size": 4.0, "mean_absolute_difference_in_changes_between_members_as_percent_of_their_mean_size": 9.9}, "ωB97M(2) against ωB97M-V": {"on_each_member's_sign": {"agree": 3, "disagree": 0}, "on_each_pair's_order": {"agree": 3, "disagree": 0}, "mean_difference": 4.67, "mean_absolute_difference_as_percent_of_the_mean_size": 1.2, "mean_absolute_difference_in_changes_between_members_as_percent_of_their_mean_size": 6.6}, "CCSD(T) against ωB97M-V": {"on_each_member's_sign": {"agree": 3, "disagree": 0}, "on_each_pair's_order": {"agree": 3, "disagree": 0}, "mean_difference": 1.33, "mean_absolute_difference_as_percent_of_the_mean_size": 1.0, "mean_absolute_difference_in_changes_between_members_as_percent_of_their_mean_size": 7.3}}}, {"quantity": "the length of the bond that breaks, in Å", "methods_and_checks": ["Relaxed in PBE0-D3(BJ), in the DFT code. On 33 measured gas-phase bond lengths, PBE0-D3(BJ) is off by a mean of 0.009 Å (0.5%), and passes the marks that were set beforehand."], "members": [{"member": "SiMe3(OH)", "PBE0-D3(BJ)": 1.661}, {"member": "GeMe3(OH)", "PBE0-D3(BJ)": 1.794}, {"member": "SnMe3(OH)", "PBE0-D3(BJ)": 1.987}]}]}